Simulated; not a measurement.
{"formula": "BaHo2CuO5", "space_group": "Pnma", "property": "relaxed structure and ground state", "method": {"name": "RPBE", "program": "our DFT code", "in_general": "The crystal is relaxed with density functional theory in our DFT code, a plane-wave PAW code, using RPBE, a GGA functional, with spin. DFT starts from a learned potential's guess (PET-MAD or PET-OMat) where that lies near the starting structure, and from the starting structure too where the guess goes far. A few collinear magnetic orders are tried wherever a moment survives, and the relaxation keeps the starting symmetry unless such an order lowers it. All this is at 0 K, for perfectly ordered crystals, without zero-point energy, spin–orbit coupling, a Hubbard U or long-range dispersion forces.", "caveats": ["Holding 4f in the core can leave false steps in formation energy against La and Lu, which keep it in the valence. We haven't measured them in RPBE. A frozen 4f shell overstates the lanthanides' contraction. In our r²SCAN tests against measured cells, insulators' volumes were typically 2% too large with Pr or Nd and 1 to 2% too small with Dy to Tm, against 0.5% too large with Y, La or Lu.", "Our PAW files hold the 4f electrons of Ho in the core, as those of a trivalent ion, so its 4f moments and levels are left out unless a method treats that shell by name."]}, "notes": ["Ho is calculated as trivalent, with its 4f electrons held in the core, so their moment and levels are left out. Its PAW file is pslibrary's, regenerated by Quantum ESPRESSO 7.5's atomic code with an added f projector that was set by agreement with VASP.", "Holding 4f in the core can leave false steps in formation energy against La and Lu, which keep it in the valence. We haven't measured them in RPBE. A frozen 4f shell overstates the lanthanides' contraction. In our r²SCAN tests against measured cells, insulators' volumes were typically 2% too large with Pr or Nd and 1 to 2% too small with Dy to Tm, against 0.5% too large with Y, La or Lu."], "structure": {"cell": {"a": 12.306, "b": 5.731, "c": 7.313}, "sites": [["Ba", "4c", 0.0953, 0.25, 0.0661], ["Ho", "4c", 0.2142, 0.25, 0.6109], ["Ho", "4c", 0.4267, 0.25, 0.8959], ["Cu", "4c", 0.3383, 0.25, 0.2777], ["O", "4c", 0.4018, 0.25, 0.5864], ["O", "8d", 0.0695, 0.5047, 0.6572], ["O", "8d", 0.2286, 0.0033, 0.3546]], "relaxed_in": "RPBE", "starting_structure": "a measured one from the Crystallography Open Database", "before_relaxation": {"space_group": "Pnma", "cell": {"a": 12.182, "b": 5.663, "c": 7.134}, "sites": [["Ba", "4c", 0.0952, 0.25, 0.0696], ["Ho", "4c", 0.2116, 0.25, 0.6162], ["Ho", "4c", 0.426, 0.25, 0.8957], ["Cu", "4c", 0.3405, 0.25, 0.287], ["O", "4c", 0.3996, 0.25, 0.5806], ["O", "8d", 0.0672, 0.5073, 0.666], ["O", "8d", 0.2278, 0.004, 0.3562]]}}, "values": {"volume_Å3_per_atom": 14.33, "density_g_per_cm3": 7.86, "formation_energy_eV_per_atom": -2.527, "band_gap_eV": 0.87, "least_direct_gap_eV": 0.88, "magnetic_order_without_4f_moments": "antiferromagnetic", "net_spin_moment_without_4f_moments_μB_per_formula_unit": 0.0, "largest_atomic_spin_moment_without_4f_moments_μB": 0.54}, "measured": ["Measured at an unlisted temperature: a = 12.182 Å, b = 5.663 Å and c = 7.134 Å (Salinas-Sanchez et al., Journal of Solid State Chemistry, 1992; COD 1006052). The relaxed volume is 4.8% larger. In the measured cell, the relaxed fractional coordinates put every atom within 0.08 Å of its measured place."], "notes_on_the_results": {"notes": ["Relaxed BaHo₂CuO₅: space group Pnma, 36 atoms in the primitive cell, 14.33 Å³ per atom, 7.86 g/cm³", "Neighbours: Ba has 11 O at 2.63 to 3.34 Å. Ho1 has 7 O at 2.32 to 2.40 Å. Ho2 has 7 O at 2.28 to 2.42 Å and 1 Cu at 3.00 Å. Cu has 5 O (2 at 2.01, 2 at 2.03 and 1 at 2.39 Å) and 2 Ho at 2.88 and 3.00 Å [CuO₅ square pyramid]. O1 has 2 Ho at 2.28 and 2.32 Å, 1 Cu at 2.39 Å and 3 Ba (1 at 2.63 and 2 at 2.87 Å). O2 and O3 have 1 Cu at 2.01 to 2.03 Å, 3 Ho at 2.32 to 2.42 Å and 2 Ba at 3.02 to 3.34 Å. The shortest Ho–Ho distance is 3.34 Å, Ba–Cu 3.36 Å, Ba–Ho 3.64 Å and Ba–Ba 3.83 Å.", "Formation energy: −2.527 eV per atom, from bcc Ba (space group Im-3m), hcp Ho (space group P6_3/mmc), fcc Cu (space group Fm-3m) and O₂ molecules.", "Magnetism: antiferromagnetic, with no net moment. Spins are opposed in half of the Cu–Cu pairs at 5.13 Å and in all at 5.73 Å. The spins form alternating (011) layers, 4.5 Å apart. The moments within atomic spheres, whose radii are about 0.4 of each atom's shortest bond and so grow with it, are Cu ±0.54, O2 ±0.09, O3 ±0.10 μB. Ho's 4f moment is left out, since its 4f electrons are held in the core.", "This is the lowest state found from 14 collinear starts. On the structure relaxed from parallel spins, rougher runs with fewer k-points give the states these energies in meV per Cu, by the share of Cu–Cu pairs that are opposed: this order (half at 5.13 Å, half at 5.88 Å, none at 6.17 Å and all at 7.31 Å), −17.9; half at 5.13 Å, half at 5.88 Å, none at 6.17 Å and none at 7.31 Å, −17.9; none at 5.13 Å, all at 5.88 Å, all at 6.17 Å and none at 7.31 Å, −13.4; half at 5.13 Å, half at 5.88 Å, half at 6.17 Å and all at 7.31 Å, −13.1; all at 5.13 Å, none at 5.88 Å, all at 6.17 Å and none at 7.31 Å, −10.8; parallel, 0. With the full k-points, and relaxed only where that promised a gain, this state lies 18.5 meV per Cu below parallel spins. Relaxing this order promised next to no gain, so its structure is the one to which the parallel start relaxed. The list leaves out further states, from −13.1 up.", "Band gap (RPBE): 0.87 eV, indirect. The least direct gap is 0.88 eV. That is in the zone of the magnetic cell, which is twice as large as the crystal's primitive cell and folds its bands."]}, "run_times": {"this_calculation": ["The learned potential PET-OMat, first guess at the structure, which DFT may not use (36 atoms): 11 s on 4 vCPUs (AMD EPYC).", "Our DFT code, RPBE single point, 9 runs (36 atoms): from 27 s (24 k-points, light settings) to 1.8 min (24 k-points, spin-polarised) on 4 vCPUs (Intel Xeon), summing to 12 min.", "Our DFT code, RPBE single point, 14 runs (spin-polarised): from 11 s (36 atoms, 24 k-points, light settings) to 75 s (72 atoms, 45 k-points) on 16 vCPUs, summing to 8.7 min.", "Our DFT code, RPBE relaxation (36 atoms, 40 k-points, spin-polarised, 8 steps): 4.3 min on 16 vCPUs (Intel Xeon).", "Our DFT code, RPBE single point with band energies, 3 runs (72 atoms, 45 k-points, spin-polarised): from 2.3 min (bands at 10 k-points) to 5.2 min (bands at 48 k-points) on 16 vCPUs (AMD EPYC), summing to 11 min.", "Together these used 7.1 vCPU-hours."]}}